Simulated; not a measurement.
{"formula": "BaSn2IF5", "space_group": "Pmma", "property": "Seebeck coefficient against doping and temperature", "of": {"carriers": "holes"}, "method": {"name": "Boltzmann equation at a constant relaxation time, on HSE06's bands with spin–orbit coupling, as our own script fitted them to its levels and r²SCAN's", "program": "The DFT code and BoltzTraP2 26.3.1", "known_error": "In our only tests with gaps over 1 eV in r²SCAN, on three oxides and TiCoSb, whose gaps reach 2.2 eV, it fell short of all 14 measured coefficients, typically by a third. Our checks add no k-points between the lines that a note describes, so a value can occasionally be off by several times what they show, above all where many bands cross near an edge, as in a supercell."}, "notes": ["Each mass is that of one parabolic band with as many holes and the same conductivity or Seebeck coefficient.", "While one sign of carrier conducts, the coefficient depends on how the relaxation time changes with energy, and not on its length. The second set of values has scattering in proportion to the density of states, which in doped crystals missed measurements by more, nearly always falling short, and sometimes had the wrong sign.", "The highest power factor is sought among the dopings of 10¹⁷ to 10²¹ per cm³ that give the coefficient the carriers' own sign, and leave the Fermi level within 0.5 eV of the gap.", "Doping only moves the Fermi level in the static crystal's bands, which is crude at 10²¹ per cm³. Phonon drag and polarons are left out, and whether the crystal can be so doped or so heated isn't calculated.", "The remaining notes are on the crystal's structure and ground state.", "The gap of a halide in r²SCAN is typically 25 to 35% too narrow, by our tests.", "With spin–orbit coupling a gap in r²SCAN is usually too narrow, so it needn't be nearer the real one than the gap without."], "caution": "Some of these results are doubtful; see the notes after them.", "values": {"net_doping_per_cm3": [1e+18, 1e+19, 1e+20, 1e+21], "seebeck_coefficient_microvolt_per_K": {"300 K": [521, 323, 131, 17], "600 K": [586, 388, 192, 41], "900 K": [631, 432, 237, 77]}, "seebeck_coefficient_with_scattering_by_density_of_states_microvolt_per_K": {"300 K": [502, 304, 114, -29], "600 K": [559, 360, 162, -15], "900 K": [593, 395, 196, 12]}, "seebeck_coefficient_by_axis_microvolt_per_K": {"a": {"300 K": [519, 321, 127, -25], "600 K": [575, 377, 179, -1], "900 K": [612, 414, 216, 48]}, "b": {"300 K": [524, 326, 135, 36], "600 K": [596, 398, 204, 61], "900 K": [646, 448, 253, 91]}, "c": {"300 K": [null, null, null, null], "600 K": [null, null, null, null], "900 K": [null, null, null, null]}}, "conductivity_over_relaxation_time_1e18_per_ohm_m_s": {"300 K": [0.032, 0.32, 3.0, 14], "600 K": [0.027, 0.27, 2.5, 13], "900 K": [0.021, 0.21, 2.0, 12]}, "conductivity_over_relaxation_time_by_axis_1e18_per_ohm_m_s": {"a": {"300 K": [0.049, 0.48, 4.5, 14], "600 K": [0.039, 0.38, 3.5, 13], "900 K": [0.029, 0.28, 2.6, 12]}, "b": {"300 K": [0.047, 0.47, 4.5, 29], "600 K": [0.041, 0.41, 3.9, 27], "900 K": [0.035, 0.35, 3.3, 23]}, "c": {"300 K": [null, null, null, null], "600 K": [null, null, null, null], "900 K": [null, null, null, null]}}, "fermi_level_below_the_valence_band_top_eV": {"300 K": [-0.1, -0.04, 0.04, 0.26], "600 K": [-0.25, -0.13, 0.01, 0.24], "900 K": [-0.42, -0.24, -0.05, 0.21]}, "conductivity_mass_in_electron_masses": {"300 K": [0.88, 0.88, 0.95, 1.9], "600 K": [1.1, 1.1, 1.1, 2.1], "900 K": [1.3, 1.3, 1.4, 2.4]}, "seebeck_mass_in_electron_masses": {"300 K": [1.2, 1.2, 1.1, 0.55], "600 K": [1.0, 1.0, 0.97, 0.69], "900 K": [0.97, 0.96, 0.94, 0.89]}, "highest_power_factor_over_relaxation_time_1e10_W_per_m_K2_s": {"300 K": 5.5, "600 K": 9.3, "900 K": 12}, "doping_at_that_power_factor_per_cm3": {"300 K": 6e+19, "600 K": 1e+20, "900 K": 2e+20}, "seebeck_coefficient_at_that_power_factor_microvolt_per_K": {"300 K": 171, "600 K": 180, "900 K": 181}, "gap_of_these_bands_eV": 3.21}, "structure": {"cell": {"a": 9.259, "b": 4.251, "c": 9.384}, "sites": [["Ba", "2e", 0.25, 0, 0.0307], ["Sn", "4j", 0.0386, 0.5, 0.7084], ["I", "2e", 0.25, 0, 0.4233], ["F", "2f", 0.25, 0.5, 0.8372], ["F", "4i", 0.0597, 0, 0.8096], ["F", "4j", 0.0975, 0.5, 0.1159]], "relaxed_in": "r²SCAN", "starting_structure": "a calculated one from the Open Quantum Materials Database"}, "ground_state": {"method": "r²SCAN", "program": "dft", "energy_above_hull_meV_per_atom": 0, "magnetic_order": "none"}, "notes_on_the_results": {"notes": ["The bands are r²SCAN's, corrected by a fit to HSE06's own levels at 38 k-points. Near the edges the fit misses a point that is left out of it by about 2 meV, on average.", "The bands have a gap of 3.21 eV, against a gap of 2.77 eV in r²SCAN with spin–orbit coupling.", "Within 0.3 eV of their top, the valence bands have maxima at Γ (one valley).", "The sums count the calculated bands' states within 1.2 eV of the band edges, with BoltzTraP2's limit on the Fermi function's argument (fd._FD_XMAX) set to 60. For the second set, our script finds the mean squared velocity at each energy in bins of 0.005 meV, on up to eight randomly shifted k-meshes.", "BoltzTraP2 interpolated the bands from 321 k-points that symmetry leaves distinct, and misses further points near the edges by about 2 meV. The crystal's lattice planes lie up to 9.4 Å apart, so each k-point near a band edge was put on a line of 12 across the zone, at right angles to those planes. As a check, the sums were repeated with lines of half as many, and with a Fourier series that is smoother from one line to the next, each time with other random shifts. That changes the given tables of Seebeck coefficients and conductivities by 3% or less, with a coefficient's size taken as at least 86 μV/K and at most 500. The values along an axis are null wherever it conducts under 2% as well as the best, since the fit's errors of a few meV can exceed the bands' own dispersion along it.", "The values without an axis are for grains of all orientations side by side. It can conduct under 5% as well along c as it does at best, so the coefficient there is of little use."]}, "run_times": {"this_property": ["r²SCAN+SOC single point with band energies, 6 runs (18 atoms, 24 k-points): from 14 s (bands at 5 k-points) to 66 s (bands at 73 k-points) on 16 vCPUs (Intel Xeon), summing to 3.6 min.", "Gaussian-process model of a hybrid's correction to the bands, 3 runs: 1 s each on 4 vCPUs (AMD EPYC), summing to 3 s.", "HSE06+SOC single point with band energies, 3 runs (18 atoms, 12 k-points, light settings): from 86 s (bands at 9 k-points) to 2.1 min (bands at 12 k-points) on 32 vCPUs (Intel Xeon), summing to 5.5 min.", "r²SCAN+SOC single point with band energies, 3 runs (18 atoms, 24 k-points): from 49 s (bands at 64 k-points) to 2.9 min (bands at 63 k-points) on 16 vCPUs (Intel Xeon), summing to 5.7 min.", "BoltzTraP2, band interpolation and Boltzmann transport, 3 runs (18 atoms, 8 bands): from 7 s to 9 s (both of those: 321 irreducible k-points) on 4 vCPUs (AMD EPYC), summing to 25 s.", "BoltzTraP2, band interpolation and search for valleys (18 atoms, 8 bands, 136 irreducible k-points): 2 s on 4 vCPUs (AMD EPYC).", "Together these used 5.4 vCPU-hours."]}}